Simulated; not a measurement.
{"formula": "TiFe2Zn", "space_group": "P4/mmm", "property": "magnetocrystalline anisotropy and orbital moments", "method": {"name": "r²SCAN with spin–orbit coupling, in the projected form, by second variation, summed by tetrahedra, without the spins' canting", "program": "dft", "known_error": "On 20 ferromagnetic metals in our tests, given their measured structures and orders, it had the measured easy direction for 16 and the anisotropy constant within a factor of two for 10, but another order can reverse its sign. r²SCAN has no unique form for spins that can tilt. On 60 random magnets with small cells, in the DFT code but with smearing, older PAW data and coarser k-meshes, the spin–orbit part in its multicollinear form, which we trust less, differed from the projected form's by a median of 21%, and had the other sign for 6."}, "notes": ["The anisotropy field is 2K/M, the magnetic hardness is √(K/μ₀M²), and the bound on the energy product is for a coercivity as large as that field.", "The anisotropy is for 0 K, and includes the dipolar energy. We haven't tested the orbital moments against measurements.", "The remaining notes are on the crystal's structure and ground state.", "r²SCAN puts the magnetic metals Cr, Fe and Co too low in energy beside many of their compounds, so one that has been made can seem unstable, most of all where that element is among its competing phases.", "r²SCAN can give a metal moments that are too large, or that the real one lacks, and can choose the wrong order."], "values": {"anisotropy_constant_MJ_per_m3": 1.64, "anisotropy_energy_meV_per_magnetic_atom": 0.27, "easy_axis": "c", "direction_is_clear_of_the_k_point_error": true, "anisotropy_field_T": 6.6, "magnetic_hardness_parameter": 2.29, "bound_on_the_energy_product_kJ_per_m3": 78, "spin_magnetisation_T": 0.63, "orbital_moments_μB": {"spins along c": {"Ti": -0.021, "Fe": 0.052}, "spins along a": {"Ti": -0.016, "Fe": 0.047}}}, "structure": {"cell": {"a": 3.805, "c": 3.579}, "sites": [["Ti", "1a", 0, 0, 0], ["Fe", "2e", 0, 0.5, 0.5], ["Zn", "1c", 0.5, 0.5, 0]], "relaxed_in": "r²SCAN", "starting_structure": "a calculated one from the Alexandria database"}, "ground_state": {"method": "r²SCAN", "program": "dft", "energy_above_hull_meV_per_atom": 135, "magnetic_order": "ferrimagnetic"}, "notes_on_the_results": {"notes": ["Spin–orbit coupling is added to the collinear state by second variation. In r²SCAN the spin moments within atomic spheres are Ti −1.01, Fe 2.23, Zn −0.09 μB. The magnetic atoms are taken to be those of Fe.", "The easy axis is c. Spins at right angles to it, along a, cost 0.265 meV per magnetic atom more, so K = 1.64 MJ/m³, to within about 0.02 from the k-points and how they are summed.", "In meV per magnetic atom, the energy along a less that along c is made of +0.310 from spin–orbit coupling in second variation with smearing, −0.005 from removing the smearing and −0.040 from the dipolar fields between the atoms (without a sample's shape). Half the change in each element's spin–orbit energy is Ti +0.015, Fe +0.281, Zn +0.009. That splits what two elements cause together equally between them, and would add up to the first part if second order were exact.", "Orbital moments are means over a site's atoms, projected on orthogonalised (Löwdin) atomic orbitals, in second variation, and positive where parallel to the atom's spin.", "The dipolar part is summed over the spin density of the run without spin–orbit coupling. It leaves out each atom's field on itself, taking an atom to be all the points that lie nearest to it. With touching spheres as the atoms, it would be −0.039 meV per magnetic atom, in place of −0.040.", "In its projected form, r²SCAN sees the spin density only along the direction that is being tested, so a tilt of the spins away from that direction has no exchange field. Symmetry lets the spins cant when they lie along some of these directions. The projected form leaves out the energy of that canting, which can exceed the whole anisotropy, and reverse its sign.", "The finest k-mesh has 5,488 points. The directions' energies are summed on it by tetrahedra, which have no smearing but converge more slowly with the k-mesh. The density, the spin and orbital moments and the elements' shares have a Gaussian smearing of 0.1 eV. The PAW data and the cutoff, of 561 eV, are the defaults of the DFT code."]}, "run_times": {"this_property": ["r²SCAN single point (4 atoms, 686 k-points, spin-polarised): 17 s on 4 vCPUs (Intel Xeon).", "NumPy and SciPy, dipolar sum over the spin density: 2 s on 4 vCPUs (Intel Xeon).", "r²SCAN single point with force-theorem magnetic anisotropy, continued from the converged state (4 atoms, 686 k-points, 5,488-point k-mesh for the non-self-consistent bands, spin-polarised): 2.0 min on 4 vCPUs (Intel Xeon).", "Together these used 9.3 vCPU-minutes."]}}